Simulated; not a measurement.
{"formula": "Ag2PbF6", "space_group": "P-1", "property": "electric field gradients and quadrupole couplings", "method": {"name": "r²SCAN+rVV10", "program": "dft", "known_error": "In our tests on 74 crystals, none a known magnet or with a U, 83 quadrupole couplings lay typically 10% from the measured ones, but small ones can be far off, and in four salts with nearly degenerate d orbitals Fe's Mössbauer splittings were mostly 1.6 to 3 times too large."}, "notes": ["The gradients are for atoms at rest. Vzz is the tensor's principal value of largest size. A site's number counts its element's sites in the structure's order.", "Spin–orbit coupling is left out, which can move the gradients at and beside Pb. In our tests it moved some heavy elements' by next to nothing, and Bi's in Bi₂Se₃ by over half.", "We haven't compared a gradient at Pb with measurement, so the known error doesn't cover it.", "The gradients are those of the magnetic state, whose order, uneven filling of the orbitals or slight distortion can give a site a gradient or an asymmetry that the structure's symmetry forbids. Where it makes a site's atoms differ, the largest is given.", "The remaining notes are on the crystal's structure and ground state.", "Without a U, the gap in r²SCAN+rVV10 of a compound with moments on an open d shell can be several times too narrow.", "r²SCAN+rVV10 can choose the wrong magnetic order, or give one to a crystal that really has none."], "values": {"sites": {"Ag": {"Vzz_1e21_V_per_m2": -10.5, "asymmetry": 0.52, "Vzz_axis": "at 85° to its shortest bond (to F)"}, "Pb": {"Vzz_1e21_V_per_m2": -21.9, "asymmetry": 0.46}, "F1": {"Vzz_1e21_V_per_m2": 18.5, "asymmetry": 0.09}, "F2": {"Vzz_1e21_V_per_m2": 12.9, "asymmetry": 0.16}, "F3": {"Vzz_1e21_V_per_m2": 7.72, "asymmetry": 0.51}}}, "structure": {"cell": {"a": 4.168, "b": 5.409, "c": 6.709, "alpha": 111.01, "beta": 100.98, "gamma": 93.81}, "sites": [["Ag", "2i", 0.438, 0.2947, 0.6788], ["Pb", "1a", 0, 0, 0], ["F", "2i", 0.0578, 0.7265, 0.3048], ["F", "2i", 0.3365, 0.2569, 0.3565], ["F", "2i", 0.4767, 0.7502, 0.0189]], "relaxed_in": "r²SCAN+rVV10", "starting_structure": "a calculated one from the Alexandria database"}, "ground_state": {"method": "r²SCAN+rVV10", "program": "dft", "energy_above_hull_meV_per_atom": 62, "magnetic_order": "antiferromagnetic"}, "notes_on_the_results": {"notes": ["By Löwdin's projections, Ag's d orbitals hold 9.38 electrons, and dxy + dx²−y² − (dxz + dyz)/2 − dz² is −0.53, with z along the axis of Vzz. These counts move charge from anions to cations, so they compare only between sites with like neighbours, and to about 0.03 electron. A positive imbalance makes Vzz more positive, but uneven p orbitals, which aren't counted, often outweigh it.", "The remaining notes are on the crystal's structure and ground state.", "The crystal's relaxation began in space group C2/m with 9 atoms in the primitive cell, and didn't keep that symmetry.", "Another structure of this formula, one from Alexandria in space group P2_1/c, lies 18 meV per atom below the crystal."]}, "run_times": {"this_property": ["r²SCAN+rVV10 single point with electric field gradients (18 atoms, 150 k-points, spin-polarised): 57 s on 16 vCPUs (Intel Xeon).", "r²SCAN+rVV10 single point (18 atoms, 150 k-points, spin-polarised): 81 s on 16 vCPUs (Intel Xeon).", "Together these used 37 vCPU-minutes."]}}